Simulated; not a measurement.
{"formula": "HfZr2Co2", "space_group": "P4/mbm", "property": "Bader charges", "method": {"name": "r²SCAN, with Bader's analysis of the density", "program": "our DFT code", "known_error": "In our tests on over 100 crystals, our DFT code's and VASP's mean charges of an element differed by 0.01 e in the median, and by about 0.3 e at most, in perchlorates, where our DFT code's match a calculation with all the electrons."}, "notes": ["A Bader charge is not an oxidation state: in a salt it's usually smaller, and in an alloy it also counts how the atoms share the space.", "Our own script averages the atoms' charges, and gives any maximum of the density on a bond between two like atoms of a non-metal or metalloid to those atoms.", "Electrons between the atoms, as in an electride, count as an atom's unless the density has a maximum there.", "The values leave out spin–orbit coupling.", "The remaining notes are on the crystal's structure and ground state.", "r²SCAN puts the magnetic metals Cr, Fe and Co too low in energy beside many of their compounds, so one that has been made can seem unstable, most of all where that element is among its competing phases.", "r²SCAN can give a metal moments that are too large, or that the real one lacks, and can choose the wrong order."], "structure": {"cell": {"a": 7.295, "c": 3.291}, "sites": [["Hf", "2a", 0, 0, 0], ["Zr", "4h", 0.1635, 0.6635, 0.5], ["Co", "4g", 0.3686, 0.8686, 0]], "relaxed_in": "r²SCAN", "starting_structure": "a calculated one from the Alexandria database"}, "values": {"mean_charges_e": {"Hf": 0.71, "Zr": 1.25, "Co": -1.61}, "mean_basin_volumes_Å3": {"Hf": 19.0, "Zr": 14.9, "Co": 19.3}}, "ground_state": {"method": "r²SCAN", "program": "our DFT code", "energy_above_hull_meV_per_atom": 161, "magnetic_order": "antiferromagnetic"}, "run_times": {"this_property": ["Our DFT code, r²SCAN single point with Bader charges (10 atoms, 500 k-points, spin-polarised): 65 s on 16 vCPUs (Intel Xeon)."]}}